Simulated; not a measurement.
{"formula": "Rb2MoSe2S", "space_group": "C2/m", "property": "band gap", "method": {"name": "HSE06, without phonons or spin–orbit coupling", "program": "dft", "known_error": "In our one test on a magnet of a 4d or 5d metal HSE06's gap was about 2 eV wider than the measured one, and in 44 magnetic insulators of 3d metals it missed by 0.7 eV on average."}, "notes": ["An atomic sphere holds only a third to three quarters of a 4d or 5d ion's spin.", "Coordinates of k are in the reciprocal axes of the conventional cell.", "The remaining notes are on the crystal's structure and ground state.", "r²SCAN+rVV10 can choose the wrong magnetic order, or give one to a crystal that really has none."], "caution": "Some of these results are doubtful; see the notes after them.", "values": {"band_gap_eV": 1.22, "gap_type": "indirect", "valence_top_at": "zone-boundary point k = (1, 0, 0)", "conduction_bottom_at": "zone-boundary point k = (1, 0, −0.5)", "least_direct_gap_eV": 1.28, "least_direct_gap_at": "zone-boundary point k = (1, 0, −0.5)", "sizes_of_the_largest_moments_within_atomic_spheres_μB": {"Mo": 0.67}}, "structure": {"cell": {"a": 13.795, "b": 7.067, "c": 9.941, "beta": 125.58}, "sites": [["Rb", "4i", 0.0841, 0, 0.356], ["Rb", "4i", 0.2936, 0, 0.1812], ["Mo", "4i", 0.3954, 0, 0.837], ["Se", "4i", 0.1996, 0, 0.7703], ["Se", "4i", 0.3926, 0, 0.5966], ["S", "4g", 0, 0.2427, 0]], "relaxed_in": "r²SCAN+rVV10", "starting_structure": "a calculated one from the Open Quantum Materials Database"}, "ground_state": {"method": "r²SCAN+rVV10", "program": "dft", "energy_above_hull_meV_per_atom": 31, "band_gap_eV": 0.51, "magnetic_order": "antiferromagnetic"}, "notes_on_the_results": {"notes": ["HSE06 can hold up moments and open a false gap in a compound of a 4d or 5d metal that is really a metal, as many ruthenates and molybdates are."]}, "run_times": {"this_property": ["HSE06 single point with band energies (12 atoms, 3×3×3 k-mesh, bands at 6 k-points, spin-polarised): 1.9 min on 16 vCPUs (Intel Xeon)."]}}